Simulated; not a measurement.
{"formula": "Hf2O(PO4)2", "space_group": "C2/m", "property": "elastic stiffness", "method": {"name": "r²SCAN, from the stresses under strains of about 1% with the atoms relaxed, at 0 K", "program": "dft", "known_error": "In our tests of r²SCAN on semiconductors and insulators without moments, the bulk modulus was typically 6% from the measured one (167 crystals), and the shear modulus 4%, mostly too high (57)."}, "notes": ["The constants are the independent ones, in Voigt's notation, with x along a and y in the plane of a and b.", "The first three moduli are a polycrystal's, as Hill's means of Reuss's and Voigt's bounds, and they give the sound speeds and the Debye temperature. The hydrostatic bulk modulus is a single crystal's, in the limit of zero pressure. The minimum conductivity is Cahill's estimate of what vibrations alone would carry in the same solid fully disordered, at high temperature, and isn't the crystal's.", "An elastically stable crystal can still have unstable vibrations.", "The values leave out spin–orbit coupling.", "The remaining notes are on the crystal's structure and ground state.", "The gap in r²SCAN is typically 20 to 30% too narrow, by our tests."], "caution": "Some of these results are doubtful; see the notes after them.", "values": {"bulk_modulus_GPa": 92.3, "shear_modulus_GPa": 55.2, "young_modulus_GPa": 138, "poisson_ratio": 0.25, "elastically_stable": true, "elastic_constants_GPa": {"C11": 141, "C12": 77.9, "C13": 25.3, "C22": 416, "C23": 57.3, "C33": 151, "C44": 34.7, "C55": 64.4, "C66": 36.9, "C15": 21.9, "C25": -8.6, "C35": 40.7, "C46": 1.3}, "density_g_per_cm3": 5.51, "hydrostatic_bulk_modulus_GPa": 70.4, "bulk_modulus_bounds_GPa": [70.4, 114], "shear_modulus_bounds_GPa": [46.7, 63.7], "universal_anisotropy_index": 2.5, "bulk_over_shear_modulus": 1.67, "young_moduli_along_x_y_z_GPa": [118, 341, 116], "linear_compressibilities_along_x_y_z_per_TPa": [6.9, -0.05, 7.36], "longitudinal_sound_speed_km_per_s": 5.49, "transverse_sound_speed_km_per_s": 3.17, "mean_sound_speed_km_per_s": 3.51, "debye_temperature_K": 444, "minimum_lattice_thermal_conductivity_W_per_m_K": 1.2}, "structure": {"cell": {"a": 13.692, "b": 6.59, "c": 10.075, "beta": 131.69}, "sites": [["Hf", "4i", 0.0571, 0, 0.4028], ["Hf", "4i", 0.3158, 0, 0.8649], ["P", "4i", 0.1698, 0, 0.0427], ["P", "4i", 0.4075, 0, 0.6639], ["O", "4i", 0.0327, 0, 0.8566], ["O", "4i", 0.1142, 0, 0.6565], ["O", "4i", 0.2667, 0, 0.5963], ["O", "4i", 0.2732, 0, 0.025], ["O", "4i", 0.4847, 0, 0.8668], ["O", "8j", 0.0696, 0.3108, 0.3965], ["O", "8j", 0.1849, 0.1899, 0.1422]], "relaxed_in": "r²SCAN", "starting_structure": "a calculated one from the Materials Project"}, "ground_state": {"method": "r²SCAN", "program": "dft", "energy_above_hull_meV_per_atom": 0, "magnetic_order": "none"}, "notes_on_the_results": {"notes": ["The crystal is so anisotropic that its polycrystal's moduli are only a rough guide."]}, "run_times": {"this_property": ["r²SCAN relaxation in a fixed cell for the elastic constants, 9 runs (26 atoms, 60 k-points): from 15 s (4 steps) to 52 s (7 steps) on 16 vCPUs (AMD EPYC), summing to 5.0 min."]}}